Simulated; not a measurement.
{"material": "amorphous SiO₂/largely crystalline HfO₂ with an oxide layer of 50% Ga and 50% Li", "family": "dipole layers between amorphous silica and largely crystalline hafnia", "design": {"dopant": "Li", "codopant": "Ga", "share": 50}, "added_cations_1e14_per_cm2": {"Ga": 3.63, "Li": 3.63}, "method": "Learned potentials made this structure. NEP89 quenched the two films, and PET-MAD relaxed them, and then, with every mass set to 25 u, melted the middle of the stack at 5000 K, held it at 3200 K for 4.5 ps, cooled it to 1400 K in 9 ps and then to 100 K, and relaxed it. r²SCAN at 500 eV (PAW, Γ point, dipole correction) then relaxed it for up to 12 steps, towards 0.12 eV/Å. Atoms tagged 0 stayed where the potentials put them, and those tagged 2 moved as one body. The undoped stacks' and crystalline oxides' values were calculated beforehand in the DFT code, with the same PAW files. A threshold shift is the vacuum step of a blank, which is the same stack with a layer of HfO₂, less this stack's.", "check_against_measurements": "This method missed its check: for six elements, differences between mean shifts were 0.32 V off, where 0.25 was allowed and predicting no change gives 0.44. That supports a large change's direction, and not its size. The other quantities are unchecked. No measured shift was compared for Ga. No measured shift was compared for Li.", "limits": "There is no silicon channel, gate metal or fixed charge, and the layer was put at the interface by hand. The potentials have no explicit long-range electrostatics. PET-MAD's energies favour large dipoles more than r²SCAN's do, so it probably exaggerates differences between layers. The slab's free faces can set its gap. The melt's height is fixed by an assumed volume for each oxide, which the added thickness mostly repeats.", "note": "This is one small glass. Its step scatters from glass to glass by 0.6 to 1.2 V, depending on the layer, so only the mean of many is a prediction. A state's shares are as the DFT code divides it among the atoms, and another division would give other shares.", "zero_of_the_shifts": "The blank only adds HfO₂ to HfO₂, which should shift nothing, yet its vacuum step lies 0.26 ± 0.05 V from that of the stack with no layer, for an unknown cause. So the zero of these shifts is unsure by about that much, and those from the blank were mostly more negative than the measured ones.", "threshold_shift_of_all_cells_V": {"mean": -0.603, "standard_error": 0.082, "cells": 127, "mean_from_the_stack_with_no_layer": -0.336}, "r2SCAN": {"vacuum_step_hafnia_less_silica_eV": -1.397, "slab_gap_eV": 3.647, "highest_filled_state_shares": {"Si": 0.04, "O": 0.93, "Hf": 0.0, "Li": 0.02, "Ga": 0.0}, "lowest_empty_state_shares": {"Si": 0.0, "O": 0.44, "Hf": 0.55, "Li": 0.0, "Ga": 0.01}, "threshold_shift_V": -0.908, "largest_force_left_eV_per_angstrom": 0.059, "dopants": {"Ga": {"effective_coordination_number": 4.17, "oxygen_bond_angstrom": 1.884, "share_of_its_oxygens_on_Si": 0.5, "share_of_its_oxygens_on_Hf": 0.5}, "Li": {"effective_coordination_number": 2.68, "oxygen_bond_angstrom": 1.925, "share_of_its_oxygens_on_Si": 0.75, "share_of_its_oxygens_on_Hf": 0.42}}, "Si_O_Si_bridges": 39, "oxygens_on_one_Si": 18, "O_O_bonds": 0}, "structure_from_the_learned_potentials": {"cell_angstrom": [10.5, 10.5, 28.0], "elements": "Si O Si Si Si O O Si O O Si O O O O O Si O Si O O O O Si O Si Si O O O O Si O O O Si Si Si O O O Si Si Si Si O Si O O O O O O Si O O Si O O O O O O O O O Si O O Si O O Hf Hf O O O O Hf O Hf O O O O O O O Hf O O O O Hf Hf O O O Hf Hf O O Hf Hf O O O Hf O O O O O O O Hf Hf O Hf O O O O O O O O Hf O Hf O Hf Hf O O Hf O Hf O Hf O Hf Hf O Li O O Ga Li O O O O Ga Ga Li O O Ga Li", "tags": "0001010000011000011101010110001101000011101101101010110000110100111010112122212111221112112122221221222122112211222122111122111212112112212211111111111111111111", "positions_angstrom": [[4.517, 4.554, 6.187], [3.075, 4.313, 6.88], [4.161, 9.939, 6.204], [8.818, 5.213, 18.183], [8.043, 7.101, 6.27], [4.313, 0.783, 10.257], [4.951, 3.144, 5.53], [3.866, 0.668, 8.685], [1.1, 3.578, 8.547], [8.564, 9.489, 8.636], [5.426, 1.963, 6.548], [9.469, 7.634, 10.324], [0.403, 0.253, 12.976], [9.339, 2.092, 8.275], [1.422, 2.11, 6.44], [8.844, 5.83, 5.673], [1.598, 0.598, 7.02], [5.828, 7.55, 12.658], [4.544, 1.044, 11.849], [9.321, 10.275, 10.961], [9.036, 8.365, 6.332], [6.946, 6.231, 14.984], [6.899, 2.22, 7.113], [10.001, 3.414, 14.567], [2.257, 0.732, 8.499], [7.686, 5.204, 14.007], [8.67, 8.965, 10.182], [7.51, 6.721, 7.767], [4.508, 1.939, 7.901], [8.569, 0.456, 6.378], [1.219, 6.188, 13.322], [10.411, 6.203, 14.269], [5.689, 4.797, 7.294], [1.709, 4.43, 11.392], [2.621, 10.382, 5.985], [6.006, 6.187, 8.066], [9.541, 4.578, 6.389], [8.461, 1.982, 6.894], [2.052, 7.015, 11.018], [5.795, 6.17, 9.673], [7.126, 8.883, 10.838], [9.264, 9.726, 7.168], [2.834, 8.452, 11.387], [2.193, 5.792, 12.1], [1.624, 3.633, 6.994], [1.812, 9.662, 10.995], [1.578, 0.499, 11.873], [5.227, 0.574, 5.732], [5.101, 2.535, 12.176], [0.638, 4.596, 6.13], [1.209, 1.866, 11.092], [5.017, 7.252, 7.345], [9.024, 5.979, 13.454], [9.297, 0.086, 12.545], [9.304, 4.631, 8.022], [4.519, 5.859, 5.196], [5.155, 7.275, 5.719], [0.322, 10.137, 7.213], [0.176, 4.8, 15.128], [5.742, 0.253, 12.684], [6.736, 7.377, 5.335], [0.034, 3.28, 13.046], [4.384, 8.617, 5.298], [4.37, 9.854, 7.844], [0.068, 7.403, 15.29], [9.862, 3.614, 10.5], [0.571, 3.282, 11.537], [8.979, 3.137, 5.872], [3.702, 5.665, 12.658], [10.008, 3.449, 8.907], [6.351, 9.075, 14.952], [1.854, 6.059, 17.187], [3.669, 2.874, 21.284], [1.923, 4.566, 18.7], [8.912, 1.464, 20.798], [3.671, 1.502, 22.758], [1.922, 3.992, 20.982], [3.722, 8.53, 19.177], [0.17, 2.878, 21.279], [8.605, 1.144, 17.712], [5.258, 9.965, 18.898], [3.129, 8.497, 12.999], [5.418, 1.464, 20.798], [3.667, 6.762, 22.729], [1.998, 3.125, 17.156], [5.321, 3.602, 17.082], [0.437, 0.437, 18.25], [1.924, 9.249, 20.97], [7.124, 2.472, 17.28], [6.584, 1.643, 15.239], [7.17, 4.323, 22.802], [0.427, 3.155, 19.189], [3.666, 4.32, 22.804], [0.173, 8.132, 21.25], [5.418, 5.47, 22.368], [8.918, 3.989, 20.987], [3.808, 6.862, 15.376], [3.675, 9.558, 22.788], [8.922, 0.208, 22.376], [0.152, 7.304, 17.297], [5.417, 3.99, 20.992], [0.172, 4.322, 22.797], [7.172, 8.129, 21.254], [3.804, 2.161, 17.334], [0.169, 6.762, 22.722], [5.415, 6.717, 20.776], [3.436, 0.55, 18.543], [10.425, 2.228, 17.518], [5.427, 9.247, 20.973], [1.922, 6.722, 20.772], [4.155, 8.499, 10.508], [3.864, 0.854, 15.705], [7.167, 1.504, 22.759], [0.174, 9.56, 22.788], [0.171, 1.503, 22.749], [8.986, 9.9, 18.695], [3.674, 8.13, 21.252], [7.167, 6.762, 22.73], [6.81, 2.298, 13.386], [7.134, 9.28, 19.207], [5.24, 8.95, 17.137], [8.358, 3.737, 14.605], [8.914, 6.719, 20.773], [7.176, 9.559, 22.793], [10.349, 2.189, 15.499], [3.679, 3.256, 19.157], [6.776, 2.964, 19.136], [1.921, 5.47, 22.361], [8.857, 3.721, 17.451], [7.167, 2.876, 21.285], [8.762, 8.772, 17.126], [5.539, 4.776, 18.831], [8.919, 5.47, 22.363], [1.967, 8.59, 17.235], [5.787, 0.939, 17.581], [5.424, 0.208, 22.377], [1.925, 1.466, 20.796], [7.027, 7.608, 16.448], [8.922, 9.247, 20.971], [1.925, 0.208, 22.374], [5.718, 6.505, 17.511], [1.929, 9.75, 18.821], [3.72, 7.239, 17.362], [0.11, 8.518, 19.098], [2.91, 10.348, 14.36], [8.544, 9.423, 13.349], [3.689, 5.708, 18.756], [5.533, 0.036, 15.802], [5.078, 4.46, 12.017], [7.474, 5.374, 19.031], [8.695, 6.346, 16.998], [10.368, 5.616, 18.61], [8.461, 1.485, 12.769], [5.756, 7.67, 10.715], [4.298, 7.184, 13.664], [2.251, 5.633, 15.382], [3.06, 0.791, 12.585], [6.684, 4.394, 13.027], [6.77, 9.137, 13.054], [0.431, 6.88, 9.936]]}, "structure_after_r2SCAN": {"cell_angstrom": [10.5, 10.5, 28.0], "elements": "Si O Si Si Si O O Si O O Si O O O O O Si O Si O O O O Si O Si Si O O O O Si O O O Si Si Si O O O Si Si Si Si O Si O O O O O O Si O O Si O O O O O O O O O Si O O Si O O Hf Hf O O O O Hf O Hf O O O O O O O Hf O O O O Hf Hf O O O Hf Hf O O Hf Hf O O O Hf O O O O O O O Hf Hf O Hf O O O O O O O O Hf O Hf O Hf Hf O O Hf O Hf O Hf O Hf Hf O Li O O Ga Li O O O O Ga Ga Li O O Ga Li", "tags": "0001010000011000011101010110001101000011101101101010110000110100111010112122212111221112112122221221222122112211222122111122111212112112212211111111111111111111", "positions_angstrom": [[4.517, 4.554, 6.187], [3.075, 4.313, 6.88], [4.161, 9.939, 6.204], [8.752, 4.872, 18.029], [8.043, 7.101, 6.27], [4.324, 0.717, 10.238], [4.951, 3.144, 5.53], [3.866, 0.668, 8.685], [1.1, 3.578, 8.547], [8.564, 9.489, 8.636], [5.426, 1.963, 6.548], [9.51, 7.541, 10.207], [0.442, 0.115, 12.956], [9.339, 2.092, 8.275], [1.422, 2.11, 6.44], [8.844, 5.83, 5.673], [1.598, 0.598, 7.02], [5.863, 7.408, 12.592], [4.547, 0.915, 11.835], [9.395, 10.145, 10.945], [9.036, 8.365, 6.332], [6.935, 6.02, 14.829], [6.899, 2.22, 7.113], [9.971, 3.214, 14.468], [2.257, 0.732, 8.499], [7.693, 5.024, 13.832], [8.713, 8.877, 10.142], [7.51, 6.721, 7.767], [4.508, 1.939, 7.901], [8.569, 0.456, 6.378], [1.269, 5.958, 13.26], [10.411, 5.99, 14.142], [5.689, 4.797, 7.294], [1.771, 4.266, 11.305], [2.621, 10.382, 5.985], [6.006, 6.187, 8.066], [9.541, 4.578, 6.389], [8.461, 1.982, 6.894], [2.088, 6.891, 10.969], [5.792, 6.104, 9.659], [7.182, 8.776, 10.824], [9.264, 9.726, 7.168], [2.867, 8.326, 11.358], [2.24, 5.632, 12.009], [1.624, 3.633, 6.994], [1.828, 9.516, 10.958], [1.588, 0.361, 11.825], [5.227, 0.574, 5.732], [5.075, 2.404, 12.173], [0.638, 4.596, 6.13], [1.217, 1.715, 11.026], [5.017, 7.252, 7.345], [9.045, 5.78, 13.288], [9.338, -0.047, 12.525], [9.304, 4.631, 8.022], [4.519, 5.859, 5.196], [5.155, 7.275, 5.719], [0.322, 10.137, 7.213], [0.122, 4.605, 15.045], [5.769, 0.114, 12.617], [6.736, 7.377, 5.335], [0.098, 3.113, 12.986], [4.384, 8.617, 5.298], [4.37, 9.854, 7.844], [0.016, 7.193, 15.162], [9.874, 3.54, 10.5], [0.612, 3.143, 11.476], [8.979, 3.137, 5.872], [3.758, 5.515, 12.529], [10.008, 3.449, 8.907], [6.343, 8.849, 14.854], [1.814, 5.707, 17.024], [3.578, 2.459, 21.122], [1.85, 4.195, 18.543], [8.821, 1.048, 20.636], [3.58, 1.087, 22.596], [1.831, 3.577, 20.82], [3.64, 8.16, 19.031], [0.079, 2.462, 21.117], [8.528, 0.806, 17.602], [5.18, 9.591, 18.744], [3.154, 8.332, 12.971], [5.327, 1.048, 20.636], [3.576, 6.347, 22.567], [1.935, 2.78, 16.999], [5.247, 3.26, 16.962], [0.359, 0.055, 18.067], [1.833, 8.834, 20.808], [7.063, 2.144, 17.151], [6.557, 1.418, 15.122], [7.079, 3.907, 22.64], [0.34, 2.772, 19.029], [3.575, 3.905, 22.642], [0.082, 7.717, 21.088], [5.327, 5.055, 22.206], [8.827, 3.574, 20.825], [3.804, 6.557, 15.249], [3.584, 9.143, 22.626], [8.832, -0.208, 22.214], [0.125, 6.944, 17.147], [5.326, 3.575, 20.83], [0.081, 3.907, 22.635], [7.081, 7.714, 21.092], [3.728, 1.822, 17.197], [0.078, 6.347, 22.56], [5.324, 6.302, 20.614], [3.362, 0.177, 18.369], [10.34, 1.857, 17.369], [5.336, 8.832, 20.811], [1.831, 6.307, 20.61], [4.189, 8.42, 10.489], [3.822, 0.554, 15.551], [7.076, 1.089, 22.597], [0.083, 9.144, 22.626], [0.081, 1.088, 22.587], [8.905, 9.535, 18.54], [3.583, 7.714, 21.09], [7.076, 6.347, 22.568], [6.823, 2.143, 13.304], [7.049, 8.85, 19.028], [5.136, 8.598, 16.984], [8.332, 3.555, 14.458], [8.823, 6.303, 20.611], [7.085, 9.144, 22.631], [10.264, 1.947, 15.358], [3.585, 2.867, 19.017], [6.695, 2.6, 19.005], [1.83, 5.055, 22.199], [8.782, 3.388, 17.283], [7.076, 2.461, 21.123], [8.672, 8.48, 16.95], [5.471, 4.432, 18.707], [8.828, 5.055, 22.201], [1.907, 8.239, 17.096], [5.742, 0.577, 17.444], [5.334, -0.207, 22.215], [1.834, 1.05, 20.634], [6.96, 7.331, 16.352], [8.831, 8.832, 20.809], [1.834, -0.207, 22.212], [5.66, 6.166, 17.402], [1.851, 9.391, 18.675], [3.667, 6.885, 17.236], [0.026, 8.144, 18.937], [2.874, 10.02, 14.23], [8.58, 9.289, 13.319], [3.612, 5.334, 18.624], [5.495, -0.22, 15.663], [5.11, 4.297, 11.847], [7.411, 4.997, 18.886], [8.631, 6.045, 16.888], [10.318, 5.241, 18.443], [8.491, 1.347, 12.708], [5.788, 7.589, 10.695], [4.347, 6.994, 13.587], [2.265, 5.329, 15.199], [3.067, 0.627, 12.543], [6.72, 4.232, 12.826], [6.818, 8.993, 12.983], [0.545, 6.929, 9.823]]}, "run_times": ["melt and quench of 2 cells with the learned potential PET-MAD, 64 runs (160 atoms): 3,092 to 6,317 s each on 4 vCPUs (AMD EPYC, Intel Xeon).", "r²SCAN relaxation, 128 runs (160 atoms): 94 to 675 s each on 16 vCPUs (AMD EPYC, Intel Xeon).", "HSE06 single point, 4 runs (160 atoms): 408 to 799 s each on 16 vCPUs (AMD EPYC, Intel Xeon)."]}